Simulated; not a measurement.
{"formula": "Nd2CuScS5", "space_group": "Cmc2_1", "property": "effective masses", "method": {"name": "r²SCAN without spin–orbit coupling or phonons, as the bare bands' conductivity masses, averaged over each edge's carriers at 300 K", "program": "Our DFT code and BoltzTraP2 26.3.1"}, "notes": ["A carrier's mass is the harmonic mean over directions.", "The distance to the next band is the least at one k-point, among the states within 0.1 eV of the edge.", "Real 4f levels, which are left out, can lie within the gap, and then take the place of a band edge.", "Coordinates of k are in the reciprocal axes of the conventional cell.", "The remaining notes are on the crystal's structure and ground state.", "Nd is calculated as trivalent, with its 4f electrons held in the core, so their moment and levels are left out. Its PAW file is pslibrary's, regenerated with an added f projector that was set by agreement with VASP.", "r²SCAN puts Cu's and Ag's filled d levels too high, so such a compound's gap is typically 0.6 to 1.1 eV too narrow, and can close."], "caution": "Some of these results are doubtful; see the notes after them.", "values": {"electron_mass_mₑ": 1.5, "electron_masses_by_direction_mₑ": {"along a": 1.1, "along c": 1.1, "along b": 5.7}, "electron_density_of_states_mass_mₑ": 2.7, "effective_density_of_conduction_states_at_300_K_per_cm3": 1.1e+20, "conduction_bottom_at": "zone-boundary point k = (0, 1, 0)", "distance_to_the_next_conduction_band_eV": 0.24, "hole_mass_mₑ": 0.79, "hole_masses_by_direction_mₑ": {"along a": 0.36, "along c": 1.2, "along b": 4.3}, "hole_density_of_states_mass_mₑ": 1.1, "effective_density_of_valence_states_at_300_K_per_cm3": 2.8e+19, "valence_top_at": "Γ", "distance_to_the_next_valence_band_eV": 0.24}, "structure": {"cell": {"a": 3.861, "b": 16.559, "c": 11.51}, "sites": [["Nd", "4a", 0, 0.1098, 0], ["Nd", "4a", 0, 0.1261, 0.3782], ["Cu", "4a", 0, 0.4375, 0.2345], ["Sc", "4a", 0, 0.1944, 0.676], ["S", "4a", 0, 0.0484, 0.6306], ["S", "4a", 0, 0.2875, 0.0233], ["S", "4a", 0, 0.3091, 0.3305], ["S", "4a", 0, 0.3528, 0.6851], ["S", "4a", 0, 0.4984, 0.9075]], "relaxed_in": "r²SCAN", "starting_structure": "a calculated one from the Alexandria database"}, "ground_state": {"method": "r²SCAN", "program": "our DFT code", "energy_above_hull_meV_per_atom": 4, "magnetic_order_without_4f_moments": "none"}, "notes_on_the_results": {"notes": ["The gap of these bands, 0.49 eV, is well under HSE06's, 0.95, so their edges may be other states than the real ones, or have other shapes."], "on_the_method": {"known_error": "These bands' gap is far from HSE06's, which our tests don't cover, and a light band's mass can then be off by a factor of two or more."}}, "run_times": {"this_property": ["Our DFT code, r²SCAN single point with band energies, 6 runs (18 atoms, 81 k-points): from 14 s (bands at 34 k-points) to 62 s (bands at 320 k-points) on 16 vCPUs (Intel Xeon), summing to 4.0 min.", "Our DFT code, r²SCAN single point with band energies (18 atoms, 81 k-points, bands at 1 k-point): 56 s on 4 vCPUs (Intel Xeon).", "BoltzTraP2, band interpolation and Boltzmann transport (18 atoms, 6 bands, 483 irreducible k-points): 10 s on 4 vCPUs (Intel Xeon).", "Together these used 69 vCPU-minutes."]}}